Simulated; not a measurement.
{"formula": "Sc2Ru3Sn", "space_group": "Cmmm", "property": "Mössbauer parameters", "of": {"nucleus": "119Sn"}, "method": {"name": "r²SCAN", "program": "dft", "known_error": "In our tests its isomer shifts missed 27 measured ones by 0.12 mm/s on average, and its splittings were typically a quarter off, and too large for tin(II)."}, "notes": ["The parameters are for atoms at rest. Velocities are for the γ ray of 23.87 keV. The splitting has the sign of eQVzz, for the excited level's tabulated quadrupole moment Q of −132 mb (Stone, IAEA, INDC(NDS)-0833, 2021).", "The isomer shift is against CaSnO₃ or SnO₂, from the density at the nucleus by a straight line that is fitted to the measured shifts of 27 sites. How well it ranks similar crystals hasn't been tested.", "Spin–orbit coupling is left out, which can move the gradients at and beside Sn. In our tests it moved some heavy elements' by next to nothing, and Bi's in Bi₂Se₃ by over half."], "values": {"sites": {"Sn": {"isomer_shift_mm_per_s": 1.29, "quadrupole_splitting_mm_per_s": -0.67, "Vzz_1e21_V_per_m2": 7.98, "asymmetry": 0.3, "Vzz_axis": "along c"}}}, "structure": {"cell": {"a": 4.457, "b": 13.52, "c": 3.238}, "sites": [["Sc", "4i", 0, 0.3346, 0], ["Ru", "2c", 0.5, 0, 0.5], ["Ru", "4j", 0, 0.1655, 0.5], ["Sn", "2a", 0, 0, 0]], "relaxed_in": "r²SCAN", "starting_structure": "a calculated one from the Alexandria database"}, "ground_state": {"method": "r²SCAN", "program": "dft", "energy_above_hull_meV_per_atom": 21, "magnetic_order": "none"}, "notes_on_the_results": {"notes": ["By Löwdin's projections, Sn's valence shell holds 1.23 s and 2.81 p electrons, of which the p orbital along the axis of Vzz holds 0.85 electrons, and the two across it 0.98 each on average. These counts move charge from anions to cations, so they compare only between sites with like neighbours, and to about 0.03 electron. In our tests an imbalance of under 0.2 electron followed the gradient poorly. In a few test crystals an s electron was worth about +3.6 mm/s of shift, and a p electron −0.4.", "The remaining notes are on the crystal's structure and ground state.", "The crystal lies 21 meV per atom above another structure of this formula, one built by analogy with a form of PaSc₂Ru₃, in space group P-3m1."]}, "run_times": {"this_property": ["r²SCAN single point with electric field gradients (6 atoms, 3,888 k-points): 15 s on 16 vCPUs (AMD EPYC).", "r²SCAN single point with electric field gradients (6 atoms, 1,920 k-points): 34 s on 4 vCPUs (Intel Xeon).", "r²SCAN single point (6 atoms, 936 k-points): 31 s on 4 vCPUs (Intel Xeon).", "Together these used 8.3 vCPU-minutes."]}}